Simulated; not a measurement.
{"formula": "BaAg2ZrF8", "space_group": "P2/m", "property": "infrared spectrum", "method": {"name": "r²SCAN, from the harmonic vibrations at Γ and the Born charges", "program": "dft", "known_error": "In our tests of r²SCAN on 200 measured infrared and Raman lines of 41 crystals, half of the frequencies were within 1.6% and nine in ten within 7%, soft ones worst, but no intensity was compared with a measurement."}, "notes": ["By symmetry, the optical modes are 8Ag + 7Bg, seen in Raman spectra alone; and 7Au + 11Bu, seen in infrared spectra alone.", "Only a few kinds of bond are examined in naming a mode's motion, so it may also stretch others.", "The lines are at their harmonic, transverse frequencies, and a negative one is imaginary. Stability away from Γ wasn't calculated. Intensities are areas, averaged over directions and for a mole of the formula as it's written. A relative one has the largest as 100, and is null where symmetry forbids the line. Brackets give the direction of the field that is absorbed. Only the main shares of the kinetic energy are given.", "The remaining notes are on the crystal's structure and ground state.", "r²SCAN puts Cu's and Ag's filled d levels too high, so such a compound's gap is typically 1 to 2 eV too narrow, and can close."], "caution": "Some of these results are doubtful; see the notes after them.", "values": {"infrared_active_lines": 18, "strongest_line_cm-1": null, "as_calculated_for_the_unstable_structure": {"strongest_line_cm-1": 473, "its_intensity_km_per_mol": 663, "total_intensity_km_per_mol": 3290, "highest_polar_longitudinal_frequency_cm-1": 565, "lines": [{"frequency_cm-1": -104, "symmetry": "Bu (⊥ b)", "relative_intensity": 17, "raman_active": false, "kinetic_energy": "F 77%, Zr 22%", "motion": "bends ZrF₆ groups"}, {"frequency_cm-1": 45, "symmetry": "Bg", "relative_intensity": null, "raman_active": true, "kinetic_energy": "Ag 99%"}, {"frequency_cm-1": 47, "symmetry": "Bu (⊥ b)", "relative_intensity": 7, "raman_active": false, "kinetic_energy": "F 45%, Ba 25%, Zr 24%", "motion": "shifts ZrF₆ groups"}, {"frequency_cm-1": 59, "symmetry": "Bu (⊥ b)", "relative_intensity": 2, "raman_active": false, "kinetic_energy": "Ag 47%, Ba 39%"}, {"frequency_cm-1": 69, "symmetry": "Bg", "relative_intensity": null, "raman_active": true, "kinetic_energy": "Ag 71%, F 29%"}, {"frequency_cm-1": 77, "symmetry": "Bu (⊥ b)", "relative_intensity": 2, "raman_active": false, "kinetic_energy": "Ba 37%, Zr 29%, F 23%"}, {"frequency_cm-1": 80, "symmetry": "Au (∥ b)", "relative_intensity": 0, "raman_active": false, "kinetic_energy": "Ag 51%, Ba 33%"}, {"frequency_cm-1": 100, "symmetry": "Ag", "relative_intensity": null, "raman_active": true, "kinetic_energy": "F 62%, Ag 38%", "motion": "turns ZrF₆ groups"}, {"frequency_cm-1": 104, "symmetry": "Bg", "relative_intensity": null, "raman_active": true, "kinetic_energy": "F 80%, Ag 20%", "motion": "turns ZrF₆ groups"}, {"frequency_cm-1": 111, "symmetry": "Bu (⊥ b)", "relative_intensity": 3, "raman_active": false, "kinetic_energy": "Ag 49%, Ba 25%, F 20%"}, {"frequency_cm-1": 119, "symmetry": "Ag", "relative_intensity": null, "raman_active": true, "kinetic_energy": "Ag 60%, F 40%"}, {"frequency_cm-1": 137, "symmetry": "Au (∥ b)", "relative_intensity": 19, "raman_active": false, "kinetic_energy": "F 53%, Ba 33%"}, {"frequency_cm-1": 147, "symmetry": "Au (∥ b)", "relative_intensity": 12, "raman_active": false, "kinetic_energy": "F 86%", "motion": "bends ZrF₆ groups"}, {"frequency_cm-1": 160, "symmetry": "Bg", "relative_intensity": null, "raman_active": true, "kinetic_energy": "F 94%"}, {"frequency_cm-1": 162, "symmetry": "Bu (⊥ b)", "relative_intensity": 18, "raman_active": false, "kinetic_energy": "F 85%"}, {"frequency_cm-1": 183, "symmetry": "Bu (⊥ b)", "relative_intensity": 38, "raman_active": false, "kinetic_energy": "F 85%", "motion": "bends ZrF₆ groups"}, {"frequency_cm-1": 198, "symmetry": "Bg", "relative_intensity": null, "raman_active": true, "kinetic_energy": "F 96%", "motion": "turns ZrF₆ groups"}, {"frequency_cm-1": 211, "symmetry": "Ag", "relative_intensity": null, "raman_active": true, "kinetic_energy": "F 100%"}, {"frequency_cm-1": 212, "symmetry": "Bu (⊥ b)", "relative_intensity": 49, "raman_active": false, "kinetic_energy": "F 81%, Ba 17%"}, {"frequency_cm-1": 218, "symmetry": "Bg", "relative_intensity": null, "raman_active": true, "kinetic_energy": "F 100%", "motion": "bends ZrF₆ groups"}, {"frequency_cm-1": 228, "symmetry": "Au (∥ b)", "relative_intensity": 18, "raman_active": false, "kinetic_energy": "F 81%", "motion": "bends ZrF₆ groups"}, {"frequency_cm-1": 236, "symmetry": "Bu (⊥ b)", "relative_intensity": 16, "raman_active": false, "kinetic_energy": "F 68%, Zr 30%", "motion": "bends ZrF₆ groups"}, {"frequency_cm-1": 250, "symmetry": "Au (∥ b)", "relative_intensity": 48, "raman_active": false, "kinetic_energy": "F 87%", "motion": "bends ZrF₆ groups"}, {"frequency_cm-1": 265, "symmetry": "Au (∥ b)", "relative_intensity": 2, "raman_active": false, "kinetic_energy": "F 89%", "motion": "bends ZrF₆ groups"}, {"frequency_cm-1": 277, "symmetry": "Ag", "relative_intensity": null, "raman_active": true, "kinetic_energy": "F 100%", "motion": "bends ZrF₆ groups"}, {"frequency_cm-1": 281, "symmetry": "Ag", "relative_intensity": null, "raman_active": true, "kinetic_energy": "F 100%", "motion": "bends ZrF₆ groups"}, {"frequency_cm-1": 332, "symmetry": "Ag", "relative_intensity": null, "raman_active": true, "kinetic_energy": "F 99%"}, {"frequency_cm-1": 412, "symmetry": "Bu (⊥ b)", "relative_intensity": 66, "raman_active": false, "kinetic_energy": "F 82%, Zr 18%", "motion": "stretches Zr–F antisymmetrically"}, {"frequency_cm-1": 435, "symmetry": "Bg", "relative_intensity": null, "raman_active": true, "kinetic_energy": "F 100%", "motion": "stretches Zr–F antisymmetrically"}, {"frequency_cm-1": 448, "symmetry": "Ag", "relative_intensity": null, "raman_active": true, "kinetic_energy": "F 100%", "motion": "stretches Zr–F antisymmetrically"}, {"frequency_cm-1": 473, "symmetry": "Bu (⊥ b)", "relative_intensity": 100, "raman_active": false, "kinetic_energy": "F 71%, Zr 29%", "motion": "stretches Zr–F antisymmetrically"}, {"frequency_cm-1": 497, "symmetry": "Au (∥ b)", "relative_intensity": 82, "raman_active": false, "kinetic_energy": "F 70%, Zr 30%", "motion": "stretches Zr–F antisymmetrically"}, {"frequency_cm-1": 557, "symmetry": "Ag", "relative_intensity": null, "raman_active": true, "kinetic_energy": "F 100%", "motion": "stretches Zr–F symmetrically"}]}}, "structure": {"cell": {"a": 4.416, "b": 7.892, "c": 5.602, "beta": 95.54}, "sites": [["Ag", "2i", 0, 0.247, 0], ["Ba", "1g", 0.5, 0, 0.5], ["Zr", "1h", 0.5, 0.5, 0.5], ["F", "2m", 0.0205, 0, 0.7549], ["F", "2n", 0.1058, 0.5, 0.284], ["F", "4o", 0.399, 0.3045, 0.7149]], "relaxed_in": "r²SCAN", "starting_structure": "a calculated one from the Alexandria database"}, "ground_state": {"method": "r²SCAN", "program": "dft", "energy_above_hull_meV_per_atom": 98, "magnetic_order": "none"}, "notes_on_the_results": {"notes": ["The second strongest line, at 497 cm⁻¹, is 82% as strong as the strongest, so a small error could make them change places. No line or strength counts as a value, since the structure is unstable.", "The Born charges, as means over directions and each element's atoms, are 1.35 for Ag, 2.69 for Ba, 4.84 for Zr and −1.28 for F. A line's dipole needn't follow from the mean Born charges, since their principal values run from 1.01 to 1.54 for Ag and from −2.05 to −0.80 for F.", "An imaginary frequency means that in r²SCAN the crystal would distort along that vibration. Moving the atoms along the vibration at 104i cm⁻¹ would lower the space group to Pm."]}, "run_times": {"this_property": ["r²SCAN DFPT Γ-point phonons, permittivity and Born charges with their ground state (12 atoms, 84 k-points, further k-points of its own for the field's response): 1.7 min on 16 vCPUs (Intel Xeon)."]}}